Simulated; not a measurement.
{"formula": "BaBiO(AsO4)", "space_group": "C2/m", "property": "band gap under pressure", "method": {"name": "r²SCAN, from cells of slightly less and more volume with the shape and atoms relaxed, at 0 K", "program": "dft", "known_error": "In our tests of r²SCAN on nine mostly stiff crystals without moments, the gap's dE/d ln V was on average 1.0 eV from the measured one and its dE/dP 7 meV per GPa, though a soft crystal's error per GPa can be many times that."}, "notes": ["The slopes leave out spin–orbit coupling, which can change them.", "The remaining notes are on the crystal's structure and ground state.", "With spin–orbit coupling a gap in r²SCAN is usually too narrow, so it needn't be nearer the real one than the gap without."], "caution": "Some of these results are doubtful; see the notes after them.", "structure": {"cell": {"a": 13.568, "b": 5.627, "c": 7.219, "beta": 112.6}, "sites": [["Ba", "4i", 0.176, 0, 0.147], ["Bi", "4i", 0.4878, 0, 0.7561], ["As", "4i", 0.1565, 0, 0.6517], ["O", "4g", 0, 0.2715, 0], ["O", "4i", 0.0814, 0, 0.4063], ["O", "4i", 0.2891, 0, 0.69], ["O", "8j", 0.1394, 0.2451, 0.7758]], "relaxed_in": "r²SCAN", "starting_structure": "a calculated one from the Open Quantum Materials Database"}, "values": {"gap_slope_with_pressure_meV_per_GPa": 31.0, "gap_slope_with_log_volume_eV": -1.69, "least_direct_gap_slope_with_log_volume_eV": null, "hydrostatic_bulk_modulus_GPa": 54.6}, "ground_state": {"method": "r²SCAN", "program": "dft", "energy_above_hull_meV_per_atom": 30, "band_gap_eV": 3.5, "band_gap_with_spin_orbit_eV": 3.27, "magnetic_order": "none"}, "notes_on_the_results": {"notes": ["With 2% less and more volume (steps of 0.02 in ln V), and the shape and atoms relaxed, the pressure changes by +1.17 and −1.01 GPa, which is a bulk modulus of 54.6 GPa. Each 1% of volume changes a by 0.06%, b by 0.32% and c by 0.48%, and the angles too.", "The r²SCAN gap changes by +35 meV when squeezed and by −33 meV when stretched, so dE/d ln V is −1.69 eV and dE/dP is 31.0 meV per GPa.", "The least direct gap changes by −4 meV when squeezed and by −12 meV when stretched. Those make no single slope. The squeezed side alone gives a dE/d ln V of 0.20 eV and the stretched side −0.60, and neither counts as a result.", "In this method a strain lowers the structure's energy, so it is mechanically unstable, and these results are for it with its symmetry kept.", "The remaining notes are on the crystal's structure and ground state.", "Another structure of this formula, one built by analogy with a form of CaBiAsO₅, in space group P-1, lies 29 meV per atom below the crystal.", "Without spin–orbit coupling, a wide gap in r²SCAN of an oxide of Bi is typically within about 10% of the measured edge of absorption."]}, "run_times": {"this_property": ["r²SCAN relaxation in a fixed cell, 9 runs (16 atoms, 200 k-points): from 17 s (4 steps) to 53 s (5 steps) on 16 vCPUs, summing to 4.7 min.", "r²SCAN single point with band energies, 3 runs (16 atoms, 48 k-points, bands at 52 k-points): 7 to 10 s each on 16 vCPUs, summing to 25 s.", "Together these used 82 vCPU-minutes."]}}